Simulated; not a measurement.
{"film": "amorphous In–Ga oxide (In:Ga = 3:1)", "defect": "one added Cl", "series": "Added Cl atoms in amorphous In–Ga oxide (In:Ga = 3:1), from site to site", "method": "Plane-wave PAW DFT in our DFT code, at the one k-point (¼, ¼, ¼) and at the film's own fixed lattice. r²SCAN found the structures, with the middle of a smooth cutoff at 330 eV in the searches and then at 540 eV. HSE06, DD-PBE0 and HISS are single points at those structures, at 510 eV. DD-PBE0 has 1/ε∞ = 0.255 of exact exchange, by the film's calculated ε∞, and HISS is a double range-separated hybrid. An even number of electrons was relaxed without spin, and then tested for a lower magnetic state in r²SCAN, but not in the hybrids. \"HSE06, relaxed\" is no single point, but has each structure converged again in HSE06. At each charge DFT relaxed starting structures about the site. Where a first round of those gave a form of the wanted sort, with an even number of electrons, a learned potential proposed more. The lowest form of that sort was taken, which needn't be the lowest in the cell. Where hops were searched, it then settled, step by step, into any lower minimum that it reaches with its charge kept, either over less than 0.2 eV or, if that minimum is no hop away, by a way no higher than its lowest hop. The film wasn't annealed about it. Only the ion Cl⁻ was searched, between the film's atoms or in the place of an O that it pushes out. The first starts lay within about 3.5 Å of the chosen O, and were followed wherever they relaxed to. A formation energy has the Fermi level at the same method's conduction edge, counts Cl from ½Cl₂ at rest, and has Kumagai and Oba's correction for a charge's images. The edges are from a 2×2×2 mesh through Γ. Electrons that spread over more than a quarter of the atoms are the band's, and give no value. Atoms' charges and spins, lengths and harmonic wavenumbers are r²SCAN's, the last with all but the defect's own atoms held. A free energy adds the ideal gases, those atoms' modes and an O₂'s spin states, less the chosen O's three modes for each O of the film that those atoms include or replace, and no other change in the film's vibrations or edges. To see whether the glass itself had relaxed, each of r²SCAN's forms was undone and relaxed, which can miss a gain. A form one hop away wasn't, and may include one. It's the end of a hop that was recorded, and others may end lower. In, Ga and Zn count as bonded to O, F or N within 2.65, 2.35 and 2.5 Å, and to Cl within 0.35 more. Two anions are bonded within 2.1 Å, or 2.3 with Cl. A metal's count of O leaves out an added O₂. Its bond to O is broken or made if it passes that length by 0.15 Å on both sides. Coordinates are in Å from the middle of the defect's anions, or from the O that has most of a lone hole, as are a form's distances to the chosen site and to other forms. The film's change leaves out any atom that is added or taken out, with its bonds.", "film's_making": "The film is modelled by 8 cubic, periodic and stoichiometric cells of 180 atoms, with no surface and no hydrogen of their own. A learned potential cooled each from a melt, at 10 K/ps from 1,900 to 700 K, at no pressure. r²SCAN relaxed the cells to zero pressure, though a cube keeps a shear stress of about 1 GPa, and aged them: it put a vacancy (neutral, and +2) or a proton at each O, or a hydride beside each metal atom, relaxed, undid that and relaxed again, and kept any form that was over 0.04 eV lower with no O–O or metal–metal bond. A wider search can still find lower ones. A sputtered or ALD film isn't made so, and its structure may differ.", "known_errors": "At 30 sites of ten such defects in three compositions, r²SCAN's search was repeated with up to twice the starts and other random shakes. Of their 55 forms, 51 kept their energy within 0.05 eV. The other four differed by 0.3 to 0.5 eV (20 to 35% of r²SCAN's mean gap), two each way, so a search can miss a lower form. In cells four times as large, relaxed again in r²SCAN at the lower cutoff and with no new search, 55 formation energies moved by 0.13 eV, and 39 levels by 0.12 (root mean squares; both about 9% of that gap). Those of charged added O, of two holes and of two trapped electrons moved by up to 0.5. At the same structures, 16 r²SCAN levels differed in VASP by 0.04 eV, and 47 formation energies by 0.08 (root mean squares; 3 and 6% of that gap).", "lab_check": "No energy or level of this defect in an amorphous film was compared with a measurement, so those and their trends with composition are unchecked. In crystals, the enthalpies of making ZnCl₂, GaCl₃ and InCl₃ from their metals' oxides and Cl₂, with O₂ given off, were compared with measured ones, at 298 K and with r²SCAN's harmonic modes. HSE06's were 0.06 eV off for each Cl (a root mean square; 25% of these small enthalpies), within our bar of 0.2 eV, r²SCAN's 28%, DD-PBE0's 24% and HISS's 9%. HSE06's changes between metals were off by 12% of the measured changes, within our bar of 50%. None has dispersion, which would lower these open crystals, so errors may cancel there. HSE06's gap of amorphous InGaZnO₄ is 21% under measured ones, and DD-PBE0's and HISS's are 8 to 9% over.", "cell": {"atoms": "In54 Ga18 O108", "side_Å": 13.28, "film's_density_g/cm³": 6.51}, "site": "cell 6, site 172, an O that was chosen at random, apart from its cell's others", "cell's_gap_eV": {"r²SCAN": 1.39, "HSE06": 2.37, "DD-PBE0": 3.1, "HISS": 3.29, "HSE06, relaxed": 2.41}, "calculated_static_permittivity_in_the_correction": 15.0, "charges": [{"charge": "−1", "starting_structures": "45", "it_is": "a chloride ion", "its_anions": [{"atom": "Cl", "its_metals_(and_how_many_O_each_has)": "In at 2.52 Å (4 O), In at 2.67 Å (5 O), In at 2.75 Å (5 O), In at 2.96 Å (6 O)", "Bader_charge_e": -0.66}], "from_the_chosen_site_Å": 3.52, "film's_change": {"furthest_move": "O by 3.62 Å", "move_over_0.5_Å": "9 O, 4 In and 1 Ga", "bonds_broken": "15 In–O and 1 Ga–O", "bonds_made": "14 In–O"}, "atoms_within_3.5_Å_xyz": "Cl 0.00 0.00 0.00; In -2.12 -0.68 1.18; In 1.21 2.31 0.56; In 2.45 -1.25 -0.14; O -1.24 -0.82 -2.44; O 2.81 0.68 0.50; O -0.40 2.27 1.84; In -2.02 1.29 -1.74; O 1.09 -2.79 -0.50; O -3.17 0.51 -0.17; O -1.32 -2.45 1.93; O -0.43 1.91 -2.90", "its_own_atoms'_wavenumbers_cm⁻¹": [251, 214, 146], "formation_energy_eV": {"r²SCAN": -0.42, "HSE06": -0.41, "DD-PBE0": -0.76, "HISS": -1.18, "HSE06, relaxed": -0.48}, "of_which_the_images'_correction_in_r²SCAN_eV": 0.06, "to_add_for_a_free_energy_eV": {"against": "1 bar of Cl₂"}}], "notes": ["At charge −1, this is the form into which it settled while its hops were searched, 0.30 eV under the first search's lowest in r²SCAN.", "At charge −1, the film doesn't go back once the defect is undone, but in r²SCAN stays 0.18 eV over where it began."], "note_on_the_runs": "A run of rough relaxations has up to four, with the time of all and the steps of the longest.", "run_times": ["rough r²SCAN relaxations of a search, in our DFT code, 19 runs (180 to 181 atoms): 87 to 3,908 s each on 4 vCPUs (AMD EPYC, AMD EPYC 9755, Intel Xeon).", "relaxations with a learned potential, and not DFT (181 atoms): 8 s on one shared H100.", "r²SCAN relaxation and single point, in our DFT code, 5 runs (180 to 181 atoms): 252 to 522 s each on 8 vCPUs (AMD EPYC, Intel Xeon).", "single points in HSE06, DD-PBE0, HISS, with the search for lower states, in our DFT code, 2 runs (181 atoms): 46 to 55 s each on one H100.", "HSE06 relaxation and single point, in our DFT code, 2 runs (181 atoms): 21 to 24 s each on one H100.", "r²SCAN force constants by finite differences, in our DFT code, 3 runs (180 to 181 atoms): 258 to 467 s each on 8 vCPUs (AMD EPYC, AMD EPYC 9755).", "the molecule Cl₂ in each method, with its modes, in our DFT code (2 atoms): 215 s on 8 vCPUs (AMD EPYC 9755).", "rough r²SCAN relaxations of a search, in our DFT code (180 atoms): 71 s on 8 vCPUs (AMD EPYC).", "single points in HSE06, DD-PBE0, HISS, with the search for lower states, in our DFT code (180 atoms): 37 s on one H200.", "HSE06 relaxation and single point, in our DFT code (180 atoms): 20 s on one H200.", "single points in r²SCAN, HSE06, DD-PBE0, HISS, with the search for lower states, in our DFT code (180 atoms): 144 s on one H200.", "single points in HSE06, with the search for lower states, in our DFT code (180 atoms): 40 s on one H200."]}